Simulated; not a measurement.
{"formula": "Zr6RuSb2", "space_group": "P-62m", "property": "electron–phonon coupling and superconductivity", "method": {"name": "Harmonic phonons and their coupling to the electrons by linear response in PBEsol, with spin–orbit coupling, and then the isotropic Eliashberg equations, with an assumed μ* of 0.13, the conventional value (arXiv:cond-mat/9604124), which we take at the phonons' root mean square energy", "program": "dft", "known_error": "In our tests on 11 heavy superconductors it gave 0.4 to 3.4 times the measured transition temperatures, and typically 0.8 times."}, "notes": ["The mesh of phonons stands for a supercell 14 Å wide. The electrons' smearing of 0.4 eV, with which the phonons were calculated, can hide a weak charge-density wave. For the sums over the Fermi surface, the phonons and their coupling were interpolated onto a much denser mesh.", "Our own script gets the gap at 0 K, which is Δ and not 2Δ, from the isotropic transition by Mitrović's fit, the coherence length from that gap, and the penetration depth from λ and the plasma energy, as means over directions for a crystal without defects.", "It's in PBEsol since we don't run r²SCAN's linear response with spin–orbit coupling."], "caution": "Some of these results are doubtful; see the notes after them.", "values": {"electron_phonon_coupling_lambda": 0.82, "lambda_by_the_element_that_moves": {"Zr": 0.51, "Ru": 0.16, "Sb": 0.15}, "three_lowest_branches_share_of_lambda_percent": 35, "most_strongly_coupled_share_of_the_zone_that_gives_half_of_lambda_percent": 42, "superconducting_temperature_K": 5.8, "superconducting_temperature_at_other_mu_star_K": {"0.10": 7.4, "0.16": 4.4}, "superconducting_temperature_anisotropic_K": 6.5, "superconducting_temperature_by_mcmillans_formula_K": 6.1, "superconducting_temperature_by_allen_and_dynes_formula_K": 6.4, "superconducting_gap_meV": 0.93, "gap_spread_percent": 44, "london_penetration_depth_nm": 88, "coherence_length_nm": 31, "sommerfeld_coefficient_with_phonon_enhancement_mJ_per_K2_per_mol_of_formula_units": 45, "states_of_both_spins_at_fermi_level_per_eV_per_atom": 1.17, "plasma_energy_eV": 3.0, "root_mean_square_fermi_speed_1e6_m_per_s": 0.25, "coupling_weighted_logarithmic_mean_phonon_energy_meV": 13, "coupling_weighted_root_mean_square_phonon_energy_meV": 15, "lambda_times_mean_square_phonon_energy_meV2": 190, "phonon_energy_below_which_half_of_lambda_lies_meV": 13, "highest_phonon_energy_meV": 28}, "structure": {"cell": {"a": 7.874, "c": 3.649}, "sites": [["Zr", "3f", 0.4045, 0, 0], ["Zr", "3g", 0.7533, 0, 0.5], ["Ru", "1a", 0, 0, 0], ["Sb", "2d", "1/3", "2/3", 0.5]], "relaxed_in": "r²SCAN", "starting_structure": "a calculated one, made by putting other elements into a structure from the Materials Project or the Crystallography Open Database and relaxing it with the learned potential PET-OMat"}, "ground_state": {"method": "r²SCAN", "program": "dft", "energy_above_hull_meV_per_atom": 7, "magnetic_order": "none"}, "notes_on_the_results": {"notes": ["The values aren't for the structure given, but for the one to which it relaxes again in PBEsol without spin–orbit coupling, where its volume is 3.2% smaller.", "The density of states is averaged over much less than 0.1 eV, and a mean over that range differs from it.", "The anisotropic transition temperature is from equations that let the gap vary over the Fermi surface, and follow the density of states away from the Fermi level. At a quarter of that temperature, the middle 90% of the states at the Fermi level have gaps of 0.77 to 1.21 meV, a spread of 44% of their mean.", "With an eighth of the points on the mesh for the Fermi surface, λ comes out within 1%, and the transition 0.1 K lower. The density of states on the mesh for the Fermi surface is 4% above the converged one, so λ is probably about as much too high. The figure that is given for the states at the Fermi level is the converged one, and not the mesh's. The phonons' own mesh wasn't refined.", "The Fermi level lies on a narrow peak, where the density of states is 25% above its mean over about 0.2 eV either way. The smeared phonons don't feel that peak, and scattering would wash it out, so λ may be too high."]}, "run_times": {"this_property": ["PBEsol single point, 2 runs (9 atoms): 9 s (63 k-points) and 47 s (686 k-points) on 4 vCPUs (Intel Xeon).", "PBEsol relaxation (9 atoms, 250 k-points, 5 steps): 32 s on 4 vCPUs (Intel Xeon).", "PBEsol+SOC DFPT electron–phonon coupling with its ground state, Boltzmann resistivity and Eliashberg equations (9 atoms, 128 k-points, 16-point q-mesh, 3,456-point fine k- and q-mesh): 59 min on 60 vCPUs (Intel Xeon).", "Together these used 59 vCPU-hours."]}}